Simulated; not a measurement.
{"formula": "RaSr2Bi2", "space_group": "P-3m1", "property": "electric field gradients and quadrupole couplings", "method": {"name": "r²SCAN+rVV10", "program": "dft", "known_error": "In our tests on 74 crystals, 83 quadrupole couplings of various elements lay typically 10% from the measured ones, and within 25% four times in five, though small ones can be far off."}, "notes": ["The gradients are for atoms at rest. Vzz is the tensor's principal value of largest size. A coupling is the size of eQVzz/h, for the isotope's tabulated quadrupole moment Q (Stone, IAEA, INDC(NDS)-0833, 2021, and for Bi arXiv:2503.19488). The gradients are calculated with harder PAW data than usual, which can change the gradients at elements other than Bi by about a tenth.", "Spin–orbit coupling is left out, which can move the gradients at and beside Bi. In our tests it moved some heavy elements' by next to nothing, and Bi's in Bi₂Se₃ by over half.", "The remaining notes are on the crystal's structure and ground state.", "Nearly all the compounds of Ra from which the hull is built are copies of like elements' compounds, so a missing competing phase is likelier than usual.", "Without spin–orbit coupling, the gap in r²SCAN+rVV10 of a compound of Pb, Bi or Po can be far wider than the real one, as it is in PbTe and Bi₂Te₃.", "With spin–orbit coupling a gap in r²SCAN+rVV10 is usually too narrow, so it needn't be nearer the real one than the gap without."], "values": {"sites": {"Ra": {"Vzz_1e21_V_per_m2": 1.98, "asymmetry": 0.0}, "Sr": {"Vzz_1e21_V_per_m2": 1.97, "asymmetry": 0.0, "isotope": "87Sr", "quadrupole_coupling_size_MHz": 14.5, "highest_NQR_line_MHz": 2.42}, "Bi": {"Vzz_1e21_V_per_m2": 5.58, "asymmetry": 0.0, "Vzz_axis": "along c (towards a neighbouring Sr)", "isotope": "209Bi", "quadrupole_coupling_size_MHz": 56.9, "highest_NQR_line_MHz": 9.48}}}, "structure": {"cell": {"a": 5.526, "c": 8.632}, "sites": [["Ra", "1a", 0, 0, 0], ["Sr", "2d", "1/3", "2/3", 0.3557], ["Bi", "2d", "1/3", "2/3", 0.7584]], "relaxed_in": "r²SCAN+rVV10", "starting_structure": "a guess, made by putting other elements into another crystal's structure, with its cell estimated from like compounds, by learned potentials and a fit to DFT's volumes"}, "ground_state": {"method": "r²SCAN+rVV10", "program": "dft", "energy_above_hull_meV_per_atom": 0, "magnetic_order": "none"}, "notes_on_the_results": {"notes": ["By Löwdin's projections, Bi's p orbital along the axis of Vzz holds 1.34 electrons, and the two across it 1.36 each on average. These counts move charge from anions to cations, so they compare only between sites with like neighbours, and to about 0.03 electron. In our tests an imbalance of under 0.2 electron followed the gradient poorly."]}, "run_times": {"this_property": ["r²SCAN+rVV10 single point with electric field gradients (5 atoms, 240 k-points, 800 eV cutoff): 15 s on 4 vCPUs (AMD EPYC).", "r²SCAN+rVV10 single point (5 atoms, 240 k-points): 15 s on 4 vCPUs (Intel Xeon).", "Together these used 2.0 vCPU-minutes."]}}